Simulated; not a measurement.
{"formula": "Ni3AgSi6", "space_group": "R-3m", "property": "relaxed structure and formation energy", "method": {"name": "r²SCAN", "program": "dft", "known_error": "On alloys and other crystals with few anions or none in our tests, it missed measured formation enthalpies by 0.05 eV per atom and volumes by 1.5% on average. Its competing phases and elements may have used any of our builds. Put on one zero, their energies agreed within 0.13 meV per atom in nine of ten, but about one magnetic run in fifty ended in another state."}, "notes": ["A learned potential took the relaxation's first steps, and DFT finished it. No distortion of lower symmetry was looked for, except any that an order of spins or orbitals brings, so the crystal may be unstable against one.", "The hull is built from a list of measured and predicted phases of these elements, in the same method. Most of those were relaxed by a learned potential and then loosely by DFT, which in a few left the potential's cell as it was.", "In our tests the cohesive energies of 22 transition metals missed by 0.4 eV per atom on average, and a compound carries its elements' errors in proportion.", "The states at the Fermi level are averaged over about 0.1 eV.", "A label such as Ni1 counts that element's sites, in the structure's order.", "The formation energy is relative to ferromagnetic fcc Ni, fcc Ag and diamond Si.", "Our list of phases has no other structure of this formula, so none was compared."], "structure": {"cell": {"a": 3.758, "c": 33.864}, "sites": [["Ni", "3a", 0, 0, 0], ["Ni", "6c", 0, 0, 0.4238], ["Ag", "3b", 0, 0, 0.5], ["Si", "6c", 0, 0, 0.0695], ["Si", "6c", 0, 0, 0.2173], ["Si", "6c", 0, 0, 0.3569]], "relaxed_in": "r²SCAN", "before_relaxation": {"source": "a guess, made by putting other elements into another crystal's structure, and relaxing or resizing it with learned potentials", "space_group": "R-3m", "cell": {"a": 3.759, "c": 33.958}, "sites": [["Ni", "3a", 0, 0, 0], ["Ni", "6c", 0, 0, 0.4241], ["Ag", "3b", 0, 0, 0.5], ["Si", "6c", 0, 0, 0.0694], ["Si", "6c", 0, 0, 0.217], ["Si", "6c", 0, 0, 0.3572]]}}, "values": {"formation_energy_eV_per_atom": -0.287, "energy_above_hull_meV_per_atom": 29, "cohesive_energy_eV_per_atom": 4.77, "band_gap_eV": 0.0, "states_at_fermi_level_per_eV_per_atom": 0.16, "unenhanced_sommerfeld_coefficient_mJ_per_K2_per_mol_of_atoms": 0.38, "density_g_per_cm3": 5.44, "volume_Å3_per_atom": 13.81, "magnetic_order": "none", "dimensions_of_bonding": 3, "is_polar": false, "nearest_neighbours_Å": {"Ni–Si": 2.27, "Ni–Ag": 2.58}, "neighbours": {"Ni1": "8 Si (6 at 2.31 and 2 at 2.35 Å) [cube]", "Ni2": "7 Si (1 at 2.27, 3 at 2.28 and 3 at 2.34 Å) and 1 Ag at 2.58 Å", "Ag": "2 Ni at 2.58 Å and 6 Si at 2.76 Å", "Si1": "4 Ni (3 at 2.28 and 1 at 2.35 Å) and 6 Si (3 at 2.67 and 3 at 2.68 Å)", "Si2": "3 Ni at 2.34 Å, 3 Si at 2.68 Å and 3 Ag at 2.76 Å", "Si3": "4 Ni (1 at 2.27 and 3 at 2.31 Å) and 6 Si (3 at 2.67 and 3 at 2.69 Å)"}, "shortest_distances_of_other_pairs_Å": {"Ni–Ni": 3.75, "Ag–Ag": 3.76}, "lowest_mixture_of_other_formulas": [{"formula": "NiSi2", "space_group": "Fm-3m", "share_of_atoms": 0.9, "formation_energy_eV_per_atom": -0.351, "structure_is_from": "the Materials Project"}, {"formula": "Ag", "share_of_atoms": 0.1}], "energy_above_that_mixture_meV_per_atom": 29}, "notes_on_the_results": {"notes": ["The relaxed crystal is itself among the listed phases, one built by analogy with a form of Ni₃AuSi₆.", "No lower state came from starting with parallel spins."]}, "run_times": {"relaxation_and_ground_state": ["The learned potential PET-OMat, first guess at the structure, which DFT may not use (10 atoms): 9 s on 4 vCPUs (AMD EPYC).", "r²SCAN single point, 5 runs (10 atoms): from 9 s (338 k-points, light settings) to 15 s (784 k-points) on 4 vCPUs (AMD EPYC), summing to 62 s.", "r²SCAN relaxation (10 atoms, 338 k-points, 6 steps): 7 s on 16 vCPUs (AMD EPYC).", "r²SCAN single point with band energies (10 atoms, 432 k-points, bands at 160 k-points): 8 s on 16 vCPUs (AMD EPYC).", "Together these used 8.7 vCPU-minutes."]}}